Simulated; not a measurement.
{"material": "amorphous WO₃", "defect": "interstitial Na", "method": "These results are calculated by density functional theory, in the hybrid HSE06 unless a key names another functional. The film is modelled by 6 periodic cells, with no surface, which were chosen from 7 for a low energy and a wide gap. First the learned potential PET-MAD-S 1.6 quenched them from the melt at about 70 K/ps, with springs to keep hot anions from pairing. r²SCAN then aged each by keeping whichever of over 100 local disturbances lowered it, and r²SCAN+rVV10 relaxed it to zero stress. Plain r²SCAN then relaxed its atoms once more. Each site is a random hollow of a cell. The film only relaxes about the defect, and isn't melted or annealed with it, so an impurity that was there during growth may be bonded otherwise. The search can move the defect by a bond or more, and to another place at each charge. Our plane-wave PAW DFT code relaxed each charge at fixed volume and spin, first in r²SCAN (500 eV) from distorted starts and from the neighbouring charges' structures, and then in HSE06 (450 eV) from the best of those, at Γ. Spin–orbit coupling and zero-point motion are left out. Charged cells have Kumagai and Oba's correction, and vertical levels that of Gake et al., both in our own code, with the film's dielectric constants from perturbation theory in r²SCAN, at Γ in one to three of its cells.", "known_error": "In our tests, mostly on vacancies, H and main-group guests in oxides and nitrides, a site's thermodynamic level in HSE06 moved by 0.05 eV in VASP at the same structures (root mean square), by 0.2 in a cell four times as large, and by 0.2 with 60% more starts, which moved a mean of six sites by 0.1. Most hardly moved, and a few by 1 eV or more. Those starts moved HSE06's vertical levels by 0.4 eV, and formation energies in both HSE06 and r²SCAN by 0.2, apart from two sites in Si₃N₄. Where we compared them, HSE06's gaps of such cells lay from about 1.5 eV under measured ones (SiO₂ and AlN) to about 1 over (Nb₂O₅), so whether a level near an edge is in a real film's gap isn't settled.", "check_against_measurements": "In HSE06, eleven vertical levels in amorphous oxides were 0.9 eV from measured absorption, photoemission and detrapping energies (root mean square), which misses our bar of 0.6, though an absorption also has the attraction that these leave out. The error in a change was 1.2 eV, against 2.1 for predicting none. HSE06's thermodynamic levels in two silicate glasses failed against redox potentials in melts: under 80% of pairs were in order, and changes were worse than predicting none. A melt compensates each charge and these cells don't, and the errors follow the defect's charge, by about 1 eV for each unit.", "definitions": "A level is the Fermi level at which two relaxed charges are equal in energy, whatever barrier lies between them. A vertical level keeps the atoms of its first charge, and has no attraction between electron and hole. Each method's edges are its own highest filled and lowest empty levels of the same cell with nothing added. They can be tail states, and they and the film's own traps can lie on the miscoordinated atoms that a fast quench leaves. U is the level at which a charge gains an electron less that at which it loses one. It is given only at sites where every carrier is on or beside the defect, and the spin on the Na changes in both steps with no bond between anions made or broken, so its mean needn't be the difference of the mean levels. A carrier counts as spread if under about half of it lies in a sphere of 15 atoms' volume. So small a cell can't hold a shallow, hydrogen-like state. A state with no unpaired electron is spin-restricted. Each method has its own state of each charge, which is the lowest that it found, except that one with a spread carrier has to be 0.7 eV lower to count, and one with a carrier trapped elsewhere 0.5 eV. Charges that weren't tried can be lower, as the film itself can trap further carriers. A bond is any contact within 0.45 Å of the covalent radii's sum that no third atom bridges at over 80°. Formation energies have the Fermi level at the method's own valence edge, and exchange atoms with bcc Na. They leave out what the glass itself gained, where undoing the defect shows a gain. If the Na held all the change, its formal valence would be the charge.", "charges_tried": ["+1", "0"], "sites": 6, "levels": [{"charges": "+1/0", "above_valence_edge_in_hse06_ev": {"mean": 3.33, "standard_deviation": 0.18, "sites": 6}, "below_conduction_edge_in_hse06_ev": {"mean": 0.44, "standard_deviation": 0.05, "sites": 6}, "above_valence_edge_by_site_in_hse06_ev": [3.44, 3.48, 3.1, 3.49, 3.13, 3.34], "above_valence_edge_in_r2scan_ev": {"mean": 2.54, "standard_deviation": 0.2, "sites": 6}, "notes_on_hse06": ["At all 6 sites a carrier lies mainly on the film's atoms beyond the defect's first neighbours at charge 0, in a trap that the film has anyway or that the defect made."]}], "states_in_hse06": [{"charge": "+1", "sites_where_it_is_the_lowest_of_the_charges_tried_somewhere_in_the_gap": 6, "sites_by_unpaired_electrons": {"0": 6}, "bonds_of_the_added_Na": {"O": {"mean_number": 3.8, "mean_length_angstrom": 2.42}}, "formation_energy_in_r2scan_ev": {"mean": -5.57, "standard_deviation": 0.34, "sites": 6}}, {"charge": "0", "sites_by_where_its_carriers_lie": {"some trapped elsewhere in the film": 6}, "sites_where_it_is_the_lowest_of_the_charges_tried_somewhere_in_the_gap": 6, "sites_by_unpaired_electrons": {"1": 6}, "sites_by_element_with_most_spin": {"W": 6}, "spin_on_the_added_Na_where_the_state_has_unpaired_electrons": {"mean": 0.0, "standard_deviation": 0.0, "sites": 6}, "bonds_of_the_added_Na": {"O": {"mean_number": 3.8, "mean_length_angstrom": 2.41}}, "formation_energy_in_r2scan_ev": {"mean": -3.03, "standard_deviation": 0.39, "sites": 6}}], "film": {"cells": 6, "atoms_in_a_cell": {"O": 81, "W": 27}, "atoms_of_all_its_cells_by_number_of_bonds_in_r2scan": {"O": {"1": 110, "2": 355, "3": 20, "4": 1}, "W": {"4": 9, "5": 70, "6": 83}}, "density_in_r2scan_rvv10_g_per_cm3": 5.28, "static_dielectric_constant_in_r2scan": 15.91, "electronic_dielectric_constant_in_r2scan": 3.56, "gap_in_hse06_ev": 3.77, "gap_in_r2scan_ev": 2.71, "cells_found_to_trap_one_hole_stably_with_nothing_added_in_hse06": "6 of 6", "level_of_that_hole_above_valence_edge_in_hse06_ev": {"mean": 0.99, "standard_deviation": 0.1, "sites": 6}, "cells_found_to_trap_one_electron_stably_with_nothing_added_in_hse06": "6 of 6", "level_of_that_electron_above_valence_edge_in_hse06_ev": {"mean": 3.38, "standard_deviation": 0.18, "sites": 6}}, "run_times": ["a batch of r²SCAN relaxations in our DFT code, 50 runs (108 to 109 atoms): 14 to 912 s each on 16 vCPUs (AMD EPYC).", "a batch of HSE06 relaxations in our DFT code, 26 runs (108 to 109 atoms): 56 to 1,135 s each on 16 vCPUs (AMD EPYC)."]}